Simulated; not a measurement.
{"formula": "Te3Se", "space_group": "Cmmm", "property": "optical response and colour of a metal", "method": {"name": "r²SCAN+rVV10", "program": "dft", "known_error": "In our tests on 21 metals, its reflectance near 633 nm missed the measured one by 4 percentage points in the median, but by 19 to 28 in copper, TiN and AuAl₂, and in an earlier test by 38 in VN."}, "notes": ["The spectrum is that of independent particles, without local fields or spin–orbit coupling. The free electrons' damping isn't calculated, but taken as 0.1 eV. The transitions between bands are smeared by 0.1 eV, and their lifetimes, which would smooth peaks and dips, are left out.", "A reflectance is a flat surface's at normal incidence, and the colour is that of its mirror reflection in daylight. They and ε are means over polarisations. The film is free-standing and has that mean ε, and the sunlight is AM1.5G. The sphere is far smaller than the wavelength, and a value for a range is a mean over photon energy.", "The lowest plasmon is taken as the first energy at which ε₁ rises through zero with an ε₂ under 2, or under 5 if that zero is sharp. The strongest peak of energy loss can lie far higher."], "structure": {"cell": {"a": 6.132, "b": 8.737, "c": 4.372}, "sites": [["Te", "2a", 0, 0, 0], ["Te", "4j", 0, 0.2553, 0.5], ["Se", "2b", 0.5, 0, 0]], "relaxed_in": "r²SCAN+rVV10", "starting_structure": "a calculated one from the Alexandria database"}, "values": {"unscreened_plasma_energy_of_free_electrons_eV": 10.24, "least_unscreened_plasma_energy_over_polarisations_eV": 10.05, "polarisation_of_plasmon_and_onset": "none, as they are those of the mean ε", "lowest_plasmon_eV": 5.75, "interband_onset_eV": null, "reflectance_percent": {"450 nm": 95, "550 nm": 96, "633 nm": 96, "650 nm": 96}, "permittivity_at_633_nm": {"ε1": -33, "ε2": 4.0}, "interband_ε2": {"0.5 eV": 99, "0.75 eV": 34, "1 eV": 15, "1.25 eV": 8.2, "1.5 eV": 5.0, "2 eV": 2.5, "3 eV": 0.92, "5 eV": 0.26}, "plasmonic_quality_−ε1/ε2_at_633_nm": 8.4, "colour_CIELAB": {"L*": 98, "a*": 0, "b*": 0, "C*": 0}, "sunlight_absorbed_by_an_opaque_piece_percent": 4, "daylight_through_a_10_nm_film_percent": 26, "width_of_hyperbolic_range_eV": 0.0, "absorption_of_a_small_sphere_in_water_um2_per_um3": {"400 to 700 nm": 2.4, "700 to 1350 nm": 0.35}, "mean_interband_ε2_from_800_to_2500_nm": 25}, "ground_state": {"method": "r²SCAN+rVV10", "program": "dft", "energy_above_hull_meV_per_atom": 107, "magnetic_order": "none"}, "notes_on_the_results": {"notes": ["The free electrons' plasma energy is 10.24 eV (10.5 along a, 10.1 along b and 10.1 along c). With the transitions between bands, the lowest plasmon lies at 5.75 eV, where the mean ε₁ rises through zero and ε₂, with the free electrons' part, is 0.35. By axis, the lowest plasmons are: 5.74 eV along a, 5.76 eV along b and 5.75 eV along c.", "The mean ε₂ of the transitions between bands is already over 1 at 0.3 eV, the lowest energy that is looked at, so no onset is given. But it falls under 1 higher up. Counting only energies below 5 eV, it stays there longest from 2.92 eV, and that stretch ends at 6.81 eV. A clear window, in which it stays under 1 just above the plasmon, is looked for only where the plasmon lies under 5 eV.", "Between 0.5 and 5 eV, a small sphere of it in water absorbs with its most prominent peak at 4.53 eV, where its cross-section for each volume is 1155 μm² per μm³ and ε is −3.5 + 0.40i. The sphere's plasmon needs ε₁ near −3.5 and a small ε₂."]}, "run_times": {"this_property": ["r²SCAN+rVV10 single point with independent-particle optics (4 atoms, 490 k-points, 245-point k-mesh for the optics, 67 bands, k·p interpolation between the k-points): 58 s on 4 vCPUs (AMD EPYC)."]}}